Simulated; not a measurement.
{"formula": "V12RhGa3", "space_group": "Pmmm", "property": "relaxed structure and formation energy", "method": {"name": "r²SCAN", "program": "dft", "known_error": "On magnetic metals in our tests, it missed measured formation enthalpies by 0.08 eV per atom and volumes by 2% on average. Its competing phases and elements may have used any of our builds. Put on one zero, their energies agreed within 0.13 meV per atom in nine of ten, but about one magnetic run in fifty ended in another state."}, "notes": ["A learned potential took the relaxation's first steps, and DFT finished it. No distortion of lower symmetry was looked for, except any that an order of spins or orbitals brings, so the crystal may be unstable against one.", "The hull is built from a list of measured and predicted phases of these elements, in the same method. Most of those were relaxed by a learned potential and then loosely by DFT, which in a few left the potential's cell as it was.", "In our tests the cohesive energies of 22 transition metals missed by 0.4 eV per atom on average, and a compound carries its elements' errors in proportion.", "The states at the Fermi level are averaged over about 0.1 eV.", "A label such as V1 counts that element's sites, in the structure's order.", "The formation energy is relative to bcc V, fcc Rh and α-Ga.", "Our list of phases has no other structure of this formula, so none was compared."], "caution": "Some of these results are doubtful; see the notes after them.", "values": {"formation_energy_eV_per_atom": -0.275, "energy_above_hull_meV_per_atom": 24, "cohesive_energy_eV_per_atom": 4.65, "band_gap_eV": 0.0, "states_at_fermi_level_per_eV_per_atom": 1.03, "unenhanced_sommerfeld_coefficient_mJ_per_K2_per_mol_of_atoms": 2.44, "density_g_per_cm3": 7.11, "volume_Å3_per_atom": 13.48, "magnetic_order": "antiferromagnetic", "kind_of_order_is_decided_in_this_method": true, "net_moment_μB_per_formula_unit": 0.0, "dimensions_of_bonding": 3, "is_polar": false, "nearest_neighbours_Å": {"V–V": 2.28, "V–Rh": 2.63, "V–Ga": 2.64}, "neighbours": {"V1 and V3": "10 V (2 at 2.28 to 2.39 and 8 at 2.90 to 2.92 Å), 2 Rh at 2.63 to 2.66 Å and 2 Ga at 2.67 to 2.69 Å", "V2 and V4": "10 V (2 at 2.36 to 2.50 and 8 at 2.88 to 2.94 Å) and 4 Ga at 2.64 to 2.68 Å", "V5": "10 V (2 at 2.34 to 2.43 and 8 at 2.88 to 2.93 Å), 1 Rh at 2.65 Å and 3 Ga at 2.66 Å", "Rh": "12 V (4 at 2.63, 4 at 2.65 and 4 at 2.66 Å) [icosahedron]", "Ga1 and Ga2": "12 V at 2.64 to 2.69 Å [icosahedron]"}, "lowest_mixture_of_other_formulas": [{"formula": "V3Ga", "space_group": "Fm-3m", "share_of_atoms": 0.75, "formation_energy_eV_per_atom": -0.278, "structure_is_from": "our own calculations"}, {"formula": "V3Rh", "space_group": "Pm-3n", "share_of_atoms": 0.25, "formation_energy_eV_per_atom": -0.365, "structure_is_from": "the Materials Project"}], "energy_above_that_mixture_meV_per_atom": 24}, "structure": {"cell": {"a": 4.743, "b": 4.77, "c": 9.531}, "sites": [["V", "2i", 0.252, 0, 0], ["V", "2j", 0.2513, 0, 0.5], ["V", "2r", 0, 0.5, 0.1196], ["V", "2r", 0, 0.5, 0.369], ["V", "4v", 0.5, 0.2546, 0.249], ["Rh", "1f", 0.5, 0.5, 0], ["Ga", "1h", 0.5, 0.5, 0.5], ["Ga", "2q", 0, 0, 0.2505]], "relaxed_in": "r²SCAN", "before_relaxation": {"source": "a calculated one from the Alexandria database", "space_group": "Pmmm", "cell": {"a": 4.765, "b": 4.774, "c": 9.588}, "sites": [["V", "2i", 0.2518, 0, 0], ["V", "2j", 0.2475, 0, 0.5], ["V", "2r", 0, 0.5, 0.1199], ["V", "2r", 0, 0.5, 0.3696], ["V", "4v", 0.5, 0.2538, 0.2487], ["Rh", "1f", 0.5, 0.5, 0], ["Ga", "1h", 0.5, 0.5, 0.5], ["Ga", "2q", 0, 0, 0.2511]]}}, "notes_on_the_results": {"notes": ["The relaxed crystal is itself among the listed phases, one from Alexandria.", "DFT often gives a metal weak moments that the real one lacks, so this one's may not be real.", "In its magnetic order, a distortion strains the crystal by up to 0.5% and shifts atoms by up to 0.05 Å, which is averaged out in the structure that is given."]}, "run_times": {"relaxation_and_ground_state": ["The learned potential PET-OMat, first guess at the structure, which DFT may not use (16 atoms): 8 s on 4 vCPUs (Intel Xeon).", "r²SCAN single point, 4 runs (16 atoms): from 17 s (144 k-points, light settings) to 31 s (48 k-points, spin-polarised) on 4 vCPUs (AMD EPYC), summing to 94 s.", "r²SCAN single point, 13 runs (16 atoms): from 12 s (144 k-points, spin-polarised, light settings) to 98 s (448 k-points, spin-polarised) on 16 vCPUs (AMD EPYC), summing to 5.1 min.", "r²SCAN relaxation, 3 runs (16 atoms, 180 k-points): from 19 s (6 steps) to 2.3 min (spin-polarised, 9 steps) on 16 vCPUs (AMD EPYC), summing to 3.0 min.", "r²SCAN single point with band energies (16 atoms, 448 k-points, bands at 303 k-points, spin-polarised): 2.1 min on 16 vCPUs (AMD EPYC).", "Together these used 2.8 vCPU-hours."]}}